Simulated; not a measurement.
{"film": "amorphous In–Ga–Zn oxide (In:Ga:Zn = 2:1:2)", "defect": "one H in an oxygen vacancy", "method": "Plane-wave PAW DFT in VASP 6.6.1, with the potentials In_d, Ga_d_GW, Zn, O and H, at 450 eV, in a periodic amorphous cell of about 72 metal atoms, made self-consistent at the one k-point (¼, ¼, ¼). Each run begins with a rough one in PBEsol, which in a charged cell gives a BRMIX warning, as it starts from neutral atoms. Every run is a single point at a structure that r²SCAN relaxed in our DFT code, in a cell that a learned potential had quenched. A defect's structure is a minimum from a search about one site. It needn't be the lowest there, nor its charge the stable one. The cell has one defect for about 100 O, and a uniform background cancels any charge. Its O are matched to the perfect film's by the least movement, which also names any vacant site, and a distance from the defect is from the nearest of that site and its H. r²SCAN and LAK are meta-GGAs, and HSE06 is a screened hybrid. A shift is a core electron's binding energy, as XPS sees it, less its element's mean in the perfect cell. An initial-state shift has no hole, and is that of the depth of r²SCAN's 1s level, for the metals too. A shift with the hole comes from the cost in total energy of taking an electron from one atom's O 1s, In 3d, Ga 2p or Zn 2p shell and out of the cell, while the valence electrons relax, without spin, and the atoms and the other core electrons are held. That cost less the 1s level's depth is set against its mean over eight O, or two atoms of that metal, drawn at random from the perfect cell, and the difference is added to the initial-state shift. A defect's cell is aligned with the perfect one on the levels of the half of the atoms that lie furthest from the defect. The atoms described are any hydroxyl's O, the nearest metal to any H on metal and, where electrons are trapped, the nearby metal or pair of metals whose spheres gain most s electrons in r²SCAN. Beside an H, those must also match the metals that hold the electrons in our DFT code. If that leaves no O or no metal, the most changed one is added, which is that within 4 Å whose 1s level the defect moves most, up or down. In, Ga and Zn count as bonded to O within 2.65, 2.35 and 2.5 Å, and to H within 2.45, 2.2 and 2.25, and H to O within 1.3.", "film's_making": "The film is modelled by 7 cubic, periodic and stoichiometric cells of 161 atoms, with no surface and no hydrogen of their own. A learned potential cooled each from a melt, at 10 K/ps from 1,900 to 700 K, at no pressure. 1 more of this film's cells was dropped for beginning to crystallise. r²SCAN relaxed the cells to zero pressure, though a cube keeps a shear stress of about 1 GPa, and aged them: it put a vacancy (neutral, and +2) or a proton at each O, or a hydride beside each metal atom, relaxed, undid that and relaxed again, and kept any form that was over 0.04 eV lower with no O–O or metal–metal bond. A wider search can still find lower ones. A sputtered or ALD film isn't made so, and its structure may differ.", "known_errors": "An initial-state shift can have the wrong sign beside a defect: in our first 450 or so defects, r²SCAN's hole added 0.4 to 1.0 eV at a hydroxyl, and took 0.3 to 1.0 eV from a metal with trapped electrons, 0.2 ± 0.1 from a hydride's metal and 0.1 ± 0.2 from an O beside a vacancy. Beside a charged defect that was alone, with no free carriers, the shifts would be roughly 0.2 eV higher for each positive charge and lower for each negative one, which can be 100% of them, and that isn't added. The few drawn atoms leave the zero of the shifts with a hole unsure by about 0.04 eV, or 8% of a shift of 0.5 eV. In five defects' cells, a cutoff of 600 eV or four k-points moved r²SCAN's shifts by at most 0.01 eV, or 2% of their mean size. Between gases, such shifts were within about 5% of those of PySCF with all electrons, though each metal had only two or three gases. No larger cell was tried, and no second code has repeated a film.", "lab_check": "Against hydroxyls' measured O 1s shifts in eight crystalline hydroxides and oxyhydroxides, r²SCAN's were 14% (0.16 eV) off on average, mostly too small, which passes our bar of 25%. LAK's and HSE06's were 12% off. In amorphous InGaZnO₄, ZnGa₂O₄ and ZnAl₂O₄, seven separations of O 1s from a metal's line, less the same in that metal's own oxide, were 92% (0.23 eV) off in r²SCAN, which misses that bar, though the sources themselves scatter by 0.1 to 0.3 eV. The shifts of metal–metal bonds in GaSe and InSe had the right sign and were 33% too small, but are too few for a test. No shift at a vacancy or a hydride was checked.", "series": "XPS shifts: single H atoms in oxygen vacancies in amorphous In–Ga–Zn oxide (In:Ga:Zn = 2:1:2)", "cell": {"name": "cell 2, site 93", "atoms_with_no_defect": "In28 Ga14 Zn28 O91", "side_Å": 12.71, "film's_density_g/cm³": 6.03}, "charge": "+1", "hydrogen_is": "H on metal", "metals_about_the_vacant_site_in_the_perfect_film": "In2GaZn", "atoms_within_4_Å_of_the_defect_or_described_below,_by_their_numbers_in_this_cell,_xyz_in_Å": "the vacant site: -0.25 -0.10 -0.22; H 160: 0.00 0.00 0.00; Zn 44: 1.59 0.15 -0.17; In 24: -1.47 -0.69 1.45; O 128: -2.10 -1.47 -0.43; Ga 28: -0.78 -2.14 -1.44; In 6: -1.39 2.19 -0.61; O 113: 0.45 -1.42 -2.56; O 149: -0.51 0.73 2.71; O 109: -2.74 0.94 0.76; O 118: 2.40 -0.22 1.62; O 93: 0.29 2.12 -2.11; O 83: 0.16 2.97 0.65; Zn 59: 0.65 0.39 -3.19; O 132: -2.57 1.17 -2.07; O 122: -0.02 -3.34 -0.26; O 102: 2.75 -0.16 -1.75; O 139: 2.83 1.86 -0.24; O 98: -0.23 -2.07 2.71; In 13: -3.67 -0.18 -0.93; Ga 36: 1.86 2.85 -1.48; Zn 61: 0.24 2.63 2.63; In 3: 0.95 -0.55 3.61", "atoms": [{"line": "O 1s of atom 128", "is": "the most changed O within 4 Å", "neighbours_(and_how_many_O_each_metal_has)": "Ga at 1.79 Å (4 O), In at 2.09 Å (5 O), In at 2.13 Å (5 O)", "from_the_defect_Å": 2.31, "in_the_perfect_film": "Ga at 1.85 Å (5 O), In at 2.08 Å (5 O), In at 2.24 Å (6 O), Zn at 2.31 Å (5 O)", "moved_from_there_Å": 0.34, "initial-state_shift_in_r²SCAN_eV": 0.19, "of_which_the_change_from_the_perfect_film_eV": 0.5, "shift_with_the_hole_eV": {"r²SCAN": 0.36, "LAK": 0.36, "HSE06": 0.4}}, {"line": "Zn 2p of atom 44", "is": "the nearest metal to an H on metal", "neighbours": "O at 1.98, 2.00 and 2.12 Å; H at 1.60 Å; nearest metal Ga at 2.85 Å", "from_the_defect_Å": 1.6, "in_the_perfect_film": "O at 1.88, 1.99, 2.00 and 2.12 Å; nearest metal Ga at 2.82 Å", "moved_from_there_Å": 0.04, "initial-state_shift_in_r²SCAN_eV": 1.0, "of_which_the_change_from_the_perfect_film_eV": 0.59, "shift_with_the_hole_eV": {"r²SCAN": 0.65, "LAK": 0.65, "HSE06": 0.64}}], "other_atoms_within_4_Å": {"columns": "the atom (and its neighbours), its distance from the defect in Å, its initial-state shift in r²SCAN, and the change in that from the perfect film, in eV", "rows": ["In 24 (5 O and 1 H, was 6 O) 2.16 0.58 0.40", "Ga 28 (4 O, was 5 O) 2.43 0.01 0.16", "In 6 (5 O, was 6 O) 2.59 0.01 0.28", "O 113 (InGaZn) 2.77 -0.07 0.26", "O 149 (In3Zn) 2.85 0.26 0.10", "O 109 (In3Ga) 2.88 0.37 0.24", "O 118 (In2GaZn) 2.90 0.44 -0.06", "O 93 (InGaZn2) 2.96 0.35 0.10", "O 83 (InGaZn) 3.04 -0.17 0.17", "Zn 59 (4 O) 3.14 0.04 0.14", "O 132 (In3) 3.23 -0.20 0.18", "O 122 (In2Ga) 3.25 -0.35 0.10", "O 102 (InGaZn) 3.26 0.09 0.06", "O 139 (InGa2Zn) 3.40 0.17 -0.02", "O 98 (In4) 3.42 0.71 0.05", "In 13 (5 O) 3.50 0.18 0.20", "Ga 36 (4 O) 3.71 -0.02 0.00", "Zn 61 (5 O) 3.73 -0.11 0.00", "In 3 (6 O) 3.77 0.52 0.01"]}, "initial-state_shifts_in_r²SCAN_of_the_cell's_90_O": {"mean_change_from_the_perfect_film_of_the_12_within_4_Å_eV": 0.14, "greatest_eV": {"here": 0.86, "at_the_same_sites_in_the_perfect_film": 0.9}, "number_over_+0.8_eV": {"here": 1, "at_the_same_sites_in_the_perfect_film": 1}}, "rough_addition_to_the_shifts_beside_the_defect_if_it_were_alone,_with_no_background_or_free_carriers,_as_a_point_charge_in_the_film's_calculated_static_permittivity_eV": 0.2, "mean_seconds_for_one_hole_on_16_vCPUs,_with_the_last_two_starting_from_r²SCAN's_orbitals": {"the start in PBEsol": 138, "r²SCAN": 255, "LAK": 384, "HSE06": 2106}, "run_times": ["r²SCAN ground state, with core levels and field gradients, in VASP, 2 runs (161 atoms): 639 to 938 s each on 16 vCPUs (AMD EPYC).", "single points with a core hole in r²SCAN, then LAK, then HSE06, in VASP, 2 runs (161 atoms): 2,526 to 3,242 s each on 16 vCPUs (AMD EPYC).", "LAK ground state, with core levels and field gradients, in VASP (161 atoms): 765 s on 16 vCPUs (AMD EPYC).", "HSE06 ground state, with core levels and field gradients, in VASP (161 atoms): 3,769 s on 16 vCPUs (AMD EPYC)."]}